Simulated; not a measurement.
{"formula": "RbHgSbCl6", "space_group": "P312", "property": "orbital make-up of the electronic states", "method": {"name": "r²SCAN+rVV10, with Löwdin's projections of the states", "program": "our DFT code", "known_error": "In our tests on 61 crystals, our DFT code and VASP agreed within 0.05 eV on a centre and 1 point on a share nine times in ten, but another choice of orbitals often changes a share by 10 to 60% of itself, and typically moves a centre by 0.1 eV, or by 0.3 for an early metal's d and 0.7 for a metal's p."}, "notes": ["Our DFT code projects the states on free atoms' orbitals, made orthogonal by Löwdin's method, and our own script averages over energy, so counts and shares are approximate.", "A shell's centre is the mean energy of the middle 80% of its filled states, over all its element's atoms, and its marks are the means around their 10% and 90% points. Its count includes its share of the bonds, so a formally empty shell has one too.", "Energies are from the valence-band top, and states are counted down to −17 eV. A shell may have gaps between its marks, so its centre is a mean and needn't be a level. Weight in a distant band can pull a mark far out, and the centre too.", "The shares of the highest filled and the lowest empty state are means over any states that are degenerate with them. Those within 0.3 eV can differ, since a flatter band nearby can outweigh that state.", "These states are calculated without spin–orbit coupling, which would split Hg 5d, Rb 4p and Sb 5p.", "The remaining notes are on the crystal's structure and ground state.", "The gap of a halide in r²SCAN+rVV10 is typically 25 to 35% too narrow, by our tests."], "caution": "Some of these results are doubtful; see the notes after them.", "values": {"filled_shells": {"Rb 4p": {"electrons_per_atom": 6.0, "centre_eV": -9.26, "lower_mark_eV": -9.3, "upper_mark_eV": -9.2}, "Hg 5d": {"electrons_per_atom": 10.0, "centre_eV": -5.67, "lower_mark_eV": -5.9, "upper_mark_eV": -3.8}, "Sb 5s": {"electrons_per_atom": 2.0, "centre_eV": -6.9, "lower_mark_eV": -11.7, "upper_mark_eV": 0.0}, "Sb 5p": {"electrons_per_atom": 1.9, "centre_eV": null, "lower_mark_eV": null, "upper_mark_eV": -3.4}, "Cl 3p": {"electrons_per_atom": 5.5, "centre_eV": -2.19, "lower_mark_eV": -4.3, "upper_mark_eV": -0.9}}, "shares_within_0.3_eV_of_the_valence_band_top_percent": {"Cl 3p": 74, "Sb 5s": 23, "Hg 5d": 1, "the rest": 2}, "shares_within_0.3_eV_of_the_conduction_band_bottom_percent": {"Cl 3p": 32, "the rest": 67}, "shares_of_the_highest_filled_state_percent": {"Cl 3p": 74, "Sb 5s": 24, "Hg 5d": 1, "the rest": 2}, "shares_of_the_lowest_empty_state_percent": {"Cl 3p": 29, "Sb 5s": 1, "the rest": 70}}, "structure": {"cell": {"a": 6.952, "c": 6.894}, "sites": [["Rb", "1a", 0, 0, 0], ["Hg", "1d", "1/3", "2/3", 0.5], ["Sb", "1f", "2/3", "1/3", 0.5], ["Cl", "6l", 0.377, 0.0013, 0.2762]], "relaxed_in": "r²SCAN+rVV10", "starting_structure": "a calculated one from the Alexandria database"}, "ground_state": {"method": "r²SCAN+rVV10", "program": "our DFT code", "energy_above_hull_meV_per_atom": 61, "magnetic_order": "none"}, "notes_on_the_results": {"notes": ["Part of Sb 5p lies far down, among the s bands, which pull its lower mark down to −14.6 eV, and can pull its centre too, which comes out at −5.12 eV, so neither is given as a value.", "The highest energy at which Rb 4p holds most of the states is −9.18 eV, and the next band begins 0.70 eV above that.", "The rest of the states lies in shells that aren't named, such as most elements' outer s, or in no orbital, as between the atoms. At the conduction-band bottom it is so large that the named shells are a poor description. Most metals' empty p shells aren't projected on, so their neighbours' counts and shares take in part of that weight."]}, "run_times": {"this_property": ["Our DFT code, r²SCAN+rVV10 single point with density of states (9 atoms, 4×4×4 k-mesh, 648-point k-mesh for the density of states): 30 s on 16 vCPUs (Intel Xeon)."]}}